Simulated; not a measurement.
{"formula": "CdSnP2", "space_group": "I-42d", "property": "core-level shift in X-ray photoemission", "of": {"line": "Cd 3d", "reference": "cadmium, in space group 194"}, "method": {"name": "r²SCAN without spin–orbit coupling, with a core electron taken out of one atom in a supercell of 64 atoms, and the valence electrons relaxed (ΔSCF). Our own script subtracts the reference crystal's result", "program": "VASP 6.6.1, with our DFT code and pydefect 0.10.1 for a charged supercell's images", "known_error": "In our tests on 31 lines of mostly covalent crystals with a gap and no oxygen or halogen, it missed the measured shifts by 0.3 eV on average, usually too high, and by about 0.9 in diamond, AlN and ZnS, while in ionic oxides most shifts were about 1 eV too high."}, "notes": ["The hole leaves the supercell charged. The screening part includes a correction of +0.17 eV for its periodic images, with the electrons' permittivity of 10.4 to 10.5 that our DFT code gives in r²SCAN.", "Counted from the valence band's top, as the known error's measurements of such crystals are too, a shift tells as much of that top as of the atom's charge. Counted from the Fermi level, as most spectra are, the line would lie higher by up to that top's real distance from the conduction band. The top is r²SCAN's, whose error differs between kinds of state, so a small shift between two crystals with unlike tops may be the functional's.", "A positive shift is a higher binding energy than the reference's. The initial-state part is from the level's depth in the ground state, and the screening part is positive where the hole is screened less well than in the reference. Satellites, vibrations and surfaces are left out.", "The level's depth is from the crystal's own cell, and the screening part from two runs of the supercell with the same settings, with the hole and without. There the hole's atom is a species of its own, and the others may have softer PAW files.", "The reference was calculated at its measured structure."], "caution": "The crystal's structure or ground state is in some doubt; see the notes after the results.", "structure": {"cell": {"a": 5.911, "c": 11.551}, "sites": [["Cd", "4a", 0, 0, 0], ["Sn", "4b", 0, 0, 0.5], ["P", "8d", 0.2571, 0.25, 0.125]], "relaxed_in": "r²SCAN+rVV10", "starting_structure": "a calculated one from the Materials Project"}, "values": {"binding_energy_from_the_valence_band_top_eV": 404.43, "binding_energy_shift_eV": -0.77, "initial_state_part_eV": -1.33, "screening_part_eV": 0.56, "counted_from": "the valence band's top", "reference_counted_from": "the Fermi level"}, "ground_state": {"method": "r²SCAN+rVV10", "program": "our DFT code", "energy_above_hull_meV_per_atom": 0, "magnetic_order": "none"}, "notes_on_the_results": {"notes": ["The remaining notes are on the crystal's structure and ground state.", "At its size, the gap in r²SCAN+rVV10 is typically 20 to 40% too narrow, by our tests, and can be under half the real one."]}, "run_times": {"this_property": ["Our DFT code, r²SCAN DFPT permittivity and Born charges with their ground state (8 atoms, 147 k-points, 256-point k-mesh for the field's response in a reduced basis): 88 s on 16 vCPUs (AMD EPYC).", "pydefect, image-charge correction: 3 s on 4 vCPUs (AMD EPYC).", "Its runs, timed or not, include those on its reference."]}}